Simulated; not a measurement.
{"formula": "Ta2VAu2", "space_group": "I4/mmm", "property": "Bader charges", "method": {"name": "r²SCAN, with Bader's analysis of the density", "program": "our DFT code", "known_error": "In our tests on over 100 crystals, our DFT code's and VASP's mean charges of an element differed by 0.01 e in the median, and by about 0.3 e at most, in perchlorates, where our DFT code's match a calculation with all the electrons."}, "notes": ["A Bader charge is not an oxidation state: in a salt it's usually smaller, and in an alloy it also counts how the atoms share the space.", "Our own script averages the atoms' charges, and gives any maximum of the density on a bond between two like atoms of a non-metal or metalloid to those atoms.", "Electrons between the atoms, as in an electride, count as an atom's unless the density has a maximum there.", "The values leave out spin–orbit coupling."], "values": {"mean_charges_e": {"Ta": 0.63, "V": 0.42, "Au": -0.84}, "mean_basin_volumes_Å3": {"Ta": 16.3, "V": 12.0, "Au": 19.4}}, "structure": {"cell": {"a": 3.289, "c": 15.408}, "sites": [["Ta", "4e", 0, 0, 0.4049], ["V", "2a", 0, 0, 0], ["Au", "4e", 0, 0, 0.1962]], "relaxed_in": "r²SCAN", "starting_structure": "a calculated one from the Open Quantum Materials Database"}, "ground_state": {"method": "r²SCAN", "program": "our DFT code", "energy_above_hull_meV_per_atom": 18, "magnetic_order": "none"}, "run_times": {"this_property": ["Our DFT code, r²SCAN single point with Bader charges (5 atoms, 1,125 k-points): 13 s on 4 vCPUs (AMD EPYC)."]}}